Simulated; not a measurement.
{"formula": "SmCrS3", "space_group": "Pnma", "property": "lattice thermal conductivity", "of": {"temperature_K": 300}, "method": {"name": "the phonons' Boltzmann equation with three-phonon, four-phonon and isotope scattering but none by spins, and wave-like tunnelling between branches, on forces from r²SCAN", "program": "Our DFT code, phono3py 4.13 and FourPhonon 1.3, with our own scripts for the force constants", "known_error": "In our test of r²SCAN near 300 K on 44 crystals that are bonded in three dimensions, it lay typically 13% above single crystals' measured values and 50% above polycrystals', and one in ten was off by a factor of 2. None of those was a metal or a magnet, or held hydrogen."}, "notes": ["The conductivity is a mean over directions, for the perfect lattice as it is at 0 K, whether or not that survives to this temperature.", "The force constants were fitted to the forces in 70 randomly displaced supercells, with Born charges found by perturbation theory in our DFT code with PBEsol+U, on the crystal as relaxed in that, with a U of 2.8 eV on Cr.", "The forces are those of the antiferromagnetic state that was calculated, at 0 K. Heat that the spins carry is left out, and so is their scattering of phonons. That scattering would lower the lattice's part, above all where the spins are disordered. In our test at 300 K, MnF₂, MnO and MnTe, and NiO and Fe₂O₃ with a U, came out at 0.7 to 1.4 times their measured conductivities, but Cr₂O₃ at 3.4 times.", "The strongest bonds set the cubic forces' share, which says little of a loosely held atom.", "The carriers' medians are weighted by the heat that each mode carries, and that of the free path needn't be the product of the other two. These medians follow whichever modes still carry the heat, so more scattering can raise them.", "The carriers' speed along a direction is only its part that way, and the figures that name no direction are of the mean.", "Branches are counted from the lowest at each wavevector.", "The phonons' mesh has 273 wavevectors, and a listed mode's share of the heat is that of all its equivalent wavevectors together. The modes nearest Γ also stand for the longer waves that the mesh misses, so their shares, and those of the lowest frequencies, depend on the mesh.", "Tunnelling between branches is in the conductivity, and is left out of the shares of the heat and of the medians.", "The 4f levels of Sm, which scatter phonons and hold heat in a real crystal, are left out.", "The heat capacity and the diffusivity too are the vibrations' alone.", "Wavevectors q are in the reciprocal axes of the conventional cell.", "Our tests of these vibrations against measurement had no crystal with a partly filled 4f shell in the core.", "The remaining notes are on the crystal's structure and ground state.", "The measured crystal that matches it was made under high pressure, and may be only metastable at normal pressure.", "Sm is calculated as trivalent, with its 4f electrons held in the core, so their moment and levels are left out. Its PAW file is pslibrary's, regenerated with an added f projector that was set by agreement with VASP.", "Sm's empty 4f level may really lie below the conduction band, and narrow the gap.", "r²SCAN can choose the wrong magnetic order, or give one to a crystal that really has none."], "caution": "The crystal's structure or ground state is in some doubt; see the notes after the results.", "structure": {"cell": {"a": 7.668, "b": 3.749, "c": 13.037}, "sites": [["Sm", "4c", 0.0908, 0.25, 0.1712], ["Cr", "4c", 0.345, 0.25, 0.949], ["S", "4c", 0.1943, 0.25, 0.7894], ["S", "4c", 0.3394, 0.25, 0.5058], ["S", "4c", 0.4833, 0.25, 0.1113]], "relaxed_in": "r²SCAN", "starting_structure": "a calculated one from the Materials Project"}, "values": {"conductivity_W_per_m_K": 4.4, "conductivity_by_axis_W_per_m_K": {"a": 2.8, "b": 7.1, "c": 3.4}, "isotopically_pure_conductivity_W_per_m_K": 4.5, "conductivity_in_100_nm_grains_W_per_m_K": 3.1, "conductivity_by_axis_within_one_100_nm_grain_W_per_m_K": {"a": 1.8, "b": 5.2, "c": 2.1}, "frequency_below_which_heat_is_carried_in_100_nm_grains_cm-1": {"50%": 83, "90%": 232}, "percent_of_heat_by_the_lowest_three_branches_in_100_nm_grains": 37, "lattice_thermal_diffusivity_mm2_per_s": 2.2, "isochoric_heat_capacity_MJ_per_m3_K": 1.99, "heat_carriers": {"median_free_path_nm": 34, "median_speed_km_per_s": 2.8, "median_lifetime_ps": 11, "percent_of_heat_capacity_that_carries_half_the_heat": 0.85}, "heat_carriers_along_the_best_direction": {"median_speed_km_per_s": 2.0, "median_lifetime_ps": 6.3, "percent_of_heat_capacity_that_carries_half_the_heat": 1.6}, "heat_carriers_along_the_worst_direction": {"median_speed_km_per_s": 2.0, "median_lifetime_ps": 15, "percent_of_heat_capacity_that_carries_half_the_heat": 0.27}, "frequency_below_which_heat_is_carried_cm-1": {"50%": 59, "90%": 191}, "percent_of_heat_by_frequency_cm-1": {"0 to 50": 38, "50 to 100": 30, "100 to 150": 15, "150 to 200": 8, "200 to 250": 2, "250 to 300": 4, "over 300": 2}, "percent_of_heat_by_branch": {"1": 17, "2": 17, "3": 18, "4": 5, "5": 9, "6": 1, "7 to 60": 34}, "modes_that_carry_the_most_heat": [{"branch": 3, "at": "q = (0, 1/13, 0)", "equivalent_wavevectors": 2, "frequency_cm-1": 40, "speed_km_per_s": 5.7, "lifetime_ps": 56, "percent_of_heat": 6.1}, {"branch": 3, "at": "q = (0, 0, 1/3)", "equivalent_wavevectors": 2, "frequency_cm-1": 49, "speed_km_per_s": 5.4, "lifetime_ps": 22, "percent_of_heat": 2.9}, {"branch": 3, "at": "q = (1/7, 1/13, 0)", "equivalent_wavevectors": 4, "frequency_cm-1": 52, "speed_km_per_s": 5.2, "lifetime_ps": 18, "percent_of_heat": 2.7}, {"branch": 3, "at": "q = (1/7, 0, 0)", "equivalent_wavevectors": 2, "frequency_cm-1": 30, "speed_km_per_s": 4.7, "lifetime_ps": 41, "percent_of_heat": 2.6}, {"branch": 2, "at": "q = (1/7, 1/13, 1/3)", "equivalent_wavevectors": 8, "frequency_cm-1": 43, "speed_km_per_s": 3.2, "lifetime_ps": 22, "percent_of_heat": 2.5}, {"branch": 5, "at": "q = (1/7, 0, 1/3)", "equivalent_wavevectors": 4, "frequency_cm-1": 59, "speed_km_per_s": 5.0, "lifetime_ps": 14, "percent_of_heat": 2.5}, {"branch": 1, "at": "q = (1/7, 1/13, 0)", "equivalent_wavevectors": 4, "frequency_cm-1": 28, "speed_km_per_s": 2.9, "lifetime_ps": 46, "percent_of_heat": 2.3}, {"branch": 5, "at": "q = (0, 1/13, 1/3)", "equivalent_wavevectors": 4, "frequency_cm-1": 61, "speed_km_per_s": 5.1, "lifetime_ps": 13, "percent_of_heat": 2.2}], "heat_capacity_weighted_anharmonic_linewidth_percent_of_frequency": 1.2, "cubic_forces_at_classical_thermal_displacements_percent_of_harmonic": 15, "four_phonon_percent_of_heat_carrying_phonons_scattering": 5, "tunnelling_percent_of_conductivity": 5}, "ground_state": {"method": "r²SCAN", "program": "our DFT code", "energy_above_hull_meV_per_atom": 0, "magnetic_order_without_4f_moments": "antiferromagnetic"}, "notes_on_the_results": {"notes": ["The conductivity would be 5% higher without four-phonon scattering, and unchanged in the relaxation-time approximation.", "Our own correction for the longest sound waves, which phono3py's mesh samples poorly, gives 15% of the conductivity.", "The grains' walls are taken to scatter every phonon. The conductivity in grains includes 0.21 W/(m K) of tunnelling, which was calculated again with the walls' scattering added to the modes' widths. The values by axis within one grain include tunnelling.", "Tunnelling isn't calculated again for the mean values without four-phonon scattering and with one isotope of each element, but is held at 0.21 W/(m K).", "By the fitted force constants, the lowest optical mode at Γ is 63 cm⁻¹, moving the atoms mostly along a, with 92% of its kinetic energy on Sm; and the lowest mode of the waves that double the cell, at q = (0, 0, 1/2), is 39 cm⁻¹, moving the atoms mostly along a, with 59% of its kinetic energy on Sm, 27% on S and 14% on Cr. Under 40 cm⁻¹ the fit can be off by tens of cm⁻¹, and can hide a weak instability. A mode can be low because its atoms are heavy, so these shares needn't show which atom is held most loosely.", "A separate calculation of its harmonic spectrum, by frozen waves, found no imaginary mode at its own wavevectors.", "The remaining notes are on the crystal's structure and ground state.", "Against the structure on which the magnetic orders were first compared, the lowest one's relaxation strains the crystal by up to 1.6% and shifts atoms by up to 0.07 Å.", "Without a U, the gap in r²SCAN of a compound with moments on an open d shell can be several times too narrow."]}, "run_times": {"this_property": ["Drawing of randomly displaced supercells: 2 s on 4 vCPUs (AMD EPYC).", "Our DFT code, r²SCAN single point, 74 runs (spin-polarised): from 21 s (60 atoms, 2×2×2 k-mesh) to 2.2 min (100 atoms, 12 k-points) on 16 vCPUs (AMD EPYC), summing to 62 min.", "Our DFT code, PBEsol+U single point, 12 runs (20 atoms, spin-polarised): from 15 s (16 k-points, light settings) to 61 s (24 k-points) on 4 vCPUs (AMD EPYC), summing to 7.3 min.", "Our DFT code, PBEsol+U single point, 2 runs (20 atoms, spin-polarised): 40 s (112 k-points) and 51 s (128 k-points) on 16 vCPUs (AMD EPYC).", "Our DFT code, PBEsol+U search for the lowest filling of the orbitals, 2 runs (20 atoms, 8 k-points, spin-polarised, light settings): 11 to 16 s each on 4 vCPUs (AMD EPYC).", "Our DFT code, PBEsol+U relaxation (20 atoms, 60 k-points, spin-polarised, 7 steps): 2.5 min on 16 vCPUs (AMD EPYC).", "Our DFT code, PBEsol+U single point with band energies, 2 runs (20 atoms, 112 k-points, spin-polarised): 39 s (bands at 4 k-points) and 73 s (bands at 96 k-points) on 16 vCPUs (AMD EPYC).", "Our DFT code, PBEsol+U DFPT permittivity and Born charges with their ground state (20 atoms, 112 k-points, 1,080-point k-mesh for the field's response in a reduced basis, spin-polarised): 12 min on 32 vCPUs (AMD EPYC).", "phono3py and FourPhonon, phonon Boltzmann transport with three-phonon scattering and randomly sampled four-phonon processes, after a fit of force constants to given forces (20 atoms, 273 three-phonon q-points): 6.0 min on 16 vCPUs (AMD EPYC).", "Together these used 26 vCPU-hours."]}}